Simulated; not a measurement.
{"material": "amorphous Sn₆₈Zn₂₃Hf₉ oxide", "nominal_atomic_percent": {"Hf": 3.25, "O": 63.9, "Sn": 24.55, "Zn": 8.3}, "how_its_cells_were_made": "The learned potential PET-MAD-S 1.6 cooled 6 melts of about 100 atoms (starting temperature 3300 to 3800 K) at 73 to 250 K/ps, with its pressure corrected to DFT's, to 45% of their starting temperature, and then to 300 K in a few ps. VASP, in r²SCAN+rVV10 without spin, then relaxed each glass's atoms and volume at 0 K. Springs kept the hot anions from pairing. So fast a quench leaves more disorder than a real glass has, and the composition may really crystallise or unmix.", "cell": "Number 5 of 6. One cell's values scatter about the glass's.", "atoms_in_the_cell": {"Hf": 3, "O": 64, "Sn": 25, "Zn": 8}, "structure": {"method": "A learned potential's quench, last relaxed in r²SCAN+rVV10 by our DFT code.", "cubic_cell_side_angstrom": 10.825, "positions_angstrom": {"Hf": [[1.2, 3.42, 2.51], [1.1, 1.7, 10.44], [6.96, 2.82, 2.54]], "O": [[0.39, 0.72, 8.48], [0.17, 10.58, 0.12], [1.78, 7.72, 0.89], [6.99, 9.88, 6.86], [7.92, 3.06, 4.45], [2.63, 0.43, 10.59], [5.21, 4.21, 1.6], [9.41, 5.57, 10.36], [3.49, 0.16, 7.59], [0.58, 3.1, 6.59], [2.34, 3.06, 0.72], [6.13, 2.95, 7.18], [2.7, 5.37, 2.15], [1.25, 0.08, 5.76], [6.71, 7.55, 10.62], [10.78, 5.87, 7.78], [6.87, 1.2, 8.98], [3.7, 10.62, 4.03], [3.3, 5.67, 4.79], [6.3, 9.44, 3.57], [5.33, 7.85, 5.45], [5.7, 0.87, 5.49], [0.76, 4.78, 4.2], [5.47, 5.48, 7.15], [8.33, 1.38, 2.15], [10.69, 2.3, 3.87], [5.22, 6.71, 2.44], [4.57, 3.65, 9.48], [0.1, 3.38, 9.52], [9.99, 8.01, 10.5], [7.87, 4.41, 1.72], [3.88, 9.34, 1.21], [2.99, 3.12, 3.54], [5.43, 3.39, 4.33], [0.51, 8.07, 4.72], [9.28, 9.57, 1.99], [9.61, 10.35, 4.37], [1.54, 8.83, 9.29], [6.65, 2.37, 0.43], [4.41, 7.77, 8.2], [2.79, 5.12, 7.21], [6.79, 5.11, 9.94], [8.52, 10.0, 9.88], [0.12, 4.63, 1.41], [4.54, 6.24, 10.69], [8.69, 4.72, 6.3], [6.69, 10.14, 0.87], [9.0, 1.54, 6.65], [10.6, 7.0, 2.45], [6.35, 5.56, 4.3], [2.84, 7.96, 3.44], [8.3, 7.77, 4.89], [5.33, 1.42, 2.66], [2.71, 8.36, 6.28], [7.79, 7.29, 2.13], [9.41, 1.87, 10.51], [1.12, 10.19, 2.76], [7.68, 6.94, 8.01], [0.47, 1.77, 1.58], [9.9, 9.21, 7.41], [1.86, 5.51, 10.08], [3.25, 2.48, 6.08], [2.34, 2.7, 8.62], [8.31, 3.58, 8.63]], "Sn": [[1.9, 1.37, 7.18], [0.26, 6.42, 0.4], [8.98, 5.46, 8.39], [6.6, 5.85, 1.06], [5.2, 10.34, 2.22], [2.05, 9.49, 4.5], [1.88, 9.74, 0.84], [3.49, 4.54, 0.15], [4.4, 4.89, 3.32], [1.44, 6.56, 3.55], [6.49, 3.17, 9.4], [6.57, 7.49, 3.86], [7.81, 0.79, 0.06], [9.68, 8.42, 3.61], [8.21, 8.63, 0.56], [5.88, 6.64, 8.99], [10.47, 9.61, 9.26], [4.23, 1.73, 4.43], [2.99, 9.21, 8.09], [3.97, 6.71, 6.38], [9.73, 3.16, 5.4], [10.14, 0.57, 2.72], [7.01, 1.01, 6.99], [1.25, 4.53, 8.41], [6.77, 4.3, 5.76]], "Zn": [[9.68, 2.16, 8.53], [8.23, 8.4, 6.82], [5.57, 9.77, 5.45], [10.13, 10.65, 6.18], [2.11, 4.07, 5.46], [9.44, 3.78, 0.36], [3.66, 7.39, 1.39], [4.07, 3.53, 7.61]]}}, "density": {"method": "The volume that VASP's r²SCAN+rVV10 gave after the learned potential's quench.", "known_error": "It was 4% from the measured density (root mean square) in 45 oxide glasses and dense films.", "g_per_cm3": 6.61}, "thermal_conductivity": {"method": "Calculated by the harmonic theory of Allen and Feldman, in r²SCAN+rVV10 without spin, by our plane-wave PAW DFT code. That relaxed the cell's atoms again at its volume, to 0.003 eV/Å, and found its force constants by perturbation theory, at 500 eV and Γ. They were interpolated to 4×4×4 wavevectors, with the long-ranged forces of the Born charges. A mode's diffusivity sums its couplings to the others by the heat flux, and we gave that sum's delta function a Gaussian's standard deviation of 1.1 meV, which is four spacings of the lower half of the modes. The modes have Bose–Einstein statistics, and the structure is frozen at every temperature. Anharmonicity, the long free paths of sound waves, any electrons' heat and a film's interfaces are left out.", "known_error": "It usually reads low, and it failed its check on films. For about 55 bulk oxide glasses at room temperature, it gave a median 0.8 of the measured value, and 0.65 to 1.1 for eight in ten. About a quarter of those were measured as diffusivities, which we multiplied by our own heat capacities. For 19 oxide and nitride films the median was 0.8 too, but that range was 0.5 to 1.6, and it predicted the changes between one laboratory's films no better than assuming none. In–Zn and In–Ga–Zn oxides read 0.45 to 0.75, and no oxide of Hf or Zr could be checked. Other temperatures are nearly unchecked, and the cold values can be much lower still, as Si₃N₄'s was at 100 K.", "at_300_k_w_per_m_k": 0.801, "along_x_y_and_z_at_300_k_w_per_m_k": [0.766, 0.856, 0.782], "by_temperature_w_per_m_k": {"100 K": 0.423, "150 K": 0.57, "200 K": 0.675, "250 K": 0.749, "300 K": 0.801, "400 K": 0.867, "500 K": 0.903, "600 K": 0.924}}, "dielectric_response": {"method": "Perturbation theory in r²SCAN+rVV10 by our DFT code, on a shifted 2×2×2 mesh, with the ions' part from the harmonic modes at Γ. One soft mode can dominate that part in a cell.", "known_error": "These weren't themselves checked against measurements. In 356 oxide cells both constants were a median 2% above those of a method in VASP, whose static constant erred by about 25% against measured oxides. That one was 1.6 to 1.8 times too high for five of nine films with much La or Zr, and only 0.4 to 0.6 of the four highest measured constants, those of Nb₂O₅, SrTa₂O₆, LaLuO₃ and a bismuth borate.", "electronic_dielectric_constant": 4.2, "static_dielectric_constant": 14.7, "mean_born_charges_e": {"Hf": 4.79, "O": -2.1, "Sn": 4.08, "Zn": 2.23}}, "notes_on_the_results": {"remarks": ["1 of the 6 melts showed Bragg peaks at first, and ended amorphous only when cooled again, faster."]}, "run_times": ["r²SCAN+rVV10 relaxation, perturbation theory with a field and Allen–Feldman sums in our DFT code (100 atoms): 740 s on 16 vCPUs (AMD EPYC)."]}